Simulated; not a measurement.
{"formula": "Sr2Au3ZnSn4", "space_group": "P-4m2", "property": "Mössbauer parameters", "of": {"nucleus": "197Au"}, "method": {"name": "r²SCAN", "program": "dft", "known_error": "Those of linear gold(I) were 11 to 38% too small, and those of square-planar gold(III) up to 1.9 mm/s off, most of all where the measured one is near zero."}, "notes": ["Spin–orbit coupling is left out, which can move the gradients at and beside Au and Sn. In our tests it moved some heavy elements' by next to nothing, and Bi's in Bi₂Se₃ by over half.", "The line was fitted to shifts from −1.47 to +2.45 mm/s, so one outside that range may be further off."], "structure": {"cell": {"a": 4.607, "c": 11.694}, "sites": [["Sr", "2g", 0, 0.5, 0.243], ["Au", "1a", 0, 0, 0], ["Au", "2g", 0, 0.5, 0.6407], ["Zn", "1b", 0.5, 0.5, 0], ["Sn", "1c", 0.5, 0.5, 0.5], ["Sn", "1d", 0, 0, 0.5], ["Sn", "2g", 0, 0.5, 0.8698]], "relaxed_in": "r²SCAN", "starting_structure": "a calculated one from the Alexandria database"}, "values": {"sites": {"Au1": {"isomer_shift_mm_per_s": null, "quadrupole_splitting_mm_per_s": -1.03, "Vzz_1e21_V_per_m2": -9.68, "asymmetry": 0, "Vzz_axis": "along c"}, "Au2": {"isomer_shift_mm_per_s": null, "quadrupole_splitting_mm_per_s": -1.12, "Vzz_1e21_V_per_m2": -10.5, "asymmetry": 0.0, "Vzz_axis": "along c (towards a neighbouring Sn)"}}}, "ground_state": {"method": "r²SCAN", "program": "dft", "energy_above_hull_meV_per_atom": 0, "magnetic_order": "none"}, "notes_on_the_results": {"notes": ["The parameters are for atoms at rest. Velocities are for the γ ray of 77.3 keV. The splitting has the sign of eQVzz, for the ground level's tabulated quadrupole moment Q of +547 mb (Stone, IAEA, INDC(NDS)-0833, 2021). A site's number counts its element's sites in the structure's order.", "At Au1 the isomer shift comes out as +2.45 mm/s.", "At Au2 the isomer shift comes out as +3.36 mm/s.", "By Löwdin's projections in the DFT code, Au1's d orbitals hold 9.67 electrons, and dxy + dx²−y² − (dxz + dyz)/2 − dz² is +0.02, with z along the axis of Vzz; Au2's d orbitals hold 9.62 electrons, and dxy + dx²−y² − (dxz + dyz)/2 − dz² is +0.01, with z along the axis of Vzz. These counts move charge from anions to cations, so they compare only between sites with like neighbours, and to about 0.03 electron. A positive imbalance makes Vzz more positive, but uneven p orbitals, which aren't counted, often outweigh it.", "The isomer shift is against a source in Pt, from the density at the nucleus by a straight line that is fitted to the measured shifts of 12 sites. It misses those by nearly a fifth of their range, so the shift isn't given as a value."]}, "run_times": {"this_property": ["r²SCAN single point with electric field gradients (10 atoms, 1,620 k-points): 5.2 min on 4 vCPUs (Intel Xeon).", "r²SCAN single point with electric field gradients on a coarser k-mesh as a check (10 atoms, 768 k-points): 73 s on 4 vCPUs (Intel Xeon).", "r²SCAN single point (10 atoms, 384 k-points): 42 s on 4 vCPUs (AMD EPYC).", "Together these used 29 vCPU-minutes."]}}